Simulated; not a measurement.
{"formula": "Rb2KIrF6", "space_group": "Fm-3m", "property": "band gap", "method": {"name": "HSE06, without phonons or spin–orbit coupling, but for the values that name the coupling", "program": "dft", "known_error": "We have no test on such crystals, and in our tests on nine compounds of Pd, Pt or Ir without moments, none an oxide, fluoride or chloride, HSE06 missed the measured gap by 0.3 eV on average, either way."}, "notes": ["If this gap lies between the filled and the empty d levels of Ir, excitations within that shell can absorb light far below it.", "The change that spin–orbit coupling makes to the gap is from HSE06 made self-consistent with it."], "structure": {"cell": {"a": 8.951}, "sites": [["Rb", "8c", 0.25, 0.25, 0.25], ["K", "4a", 0, 0, 0], ["Ir", "4b", 0.5, 0.5, 0.5], ["F", "24e", 0.2755, 0, 0]], "relaxed_in": "r²SCAN", "starting_structure": "a calculated one from the Materials Project"}, "values": {"band_gap_eV": 4.72, "gap_type": "indirect", "valence_top_at": "W", "conduction_bottom_at": "Γ", "least_direct_gap_eV": 4.79, "least_direct_gap_at": "X", "band_gap_with_spin_orbit_eV": 4.28, "least_direct_gap_with_spin_orbit_eV": 4.37}, "ground_state": {"method": "r²SCAN", "program": "dft", "energy_above_hull_meV_per_atom": 8, "band_gap_eV": 3.15, "band_gap_with_spin_orbit_eV": 2.83, "magnetic_order": "none"}, "notes_on_the_results": {"notes": ["The remaining notes are on the crystal's structure and ground state.", "The crystal lies 8 meV per atom above another structure of this formula, one built by analogy with a form of Rb₂KGaF₆, in space group I4/m."]}, "run_times": {"this_property": ["HSE06 single point with band energies, 2 runs (10 atoms, 3×3×3 k-mesh): 6 s (bands at 4 k-points) and 7 s (bands at 2 k-points) on 16 vCPUs.", "HSE06+SOC single point with band energies (10 atoms, 3×3×3 k-mesh, bands at 2 k-points): 66 s on 16 vCPUs (Intel Xeon).", "Together these used 21 vCPU-minutes."]}}